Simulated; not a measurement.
{"formula": "Ti3NiPt2", "space_group": "Cmmm", "property": "plasma frequency and Fermi velocity", "method": {"name": "r²SCAN", "program": "The DFT code and BoltzTraP2 26.3.1", "known_error": "In our tests on 28 metals, its plasma frequencies missed the measured ones by 13% in the median and were mostly too high, most of all in the magnets Fe and FeSn, at 1.7 and 2.6 times the measured."}, "notes": ["BoltzTraP2 interpolated the bands from 10080 irreducible k-points. The sums over the Fermi surface are at 300 K, without spin–orbit coupling. The plasma frequency is Drude's, unscreened. All electrons are taken to have one mean free path λ, which isn't calculated. Correlations that make electrons heavier are left out.", "These are the figures of the magnetic order that is given, and can change much with that order.", "The remaining notes are on the crystal's structure and ground state.", "r²SCAN can give a metal moments that are too large, or that the real one lacks, and can choose the wrong order."], "structure": {"cell": {"a": 3.927, "b": 11.779, "c": 3.809}, "sites": [["Ti", "2a", 0, 0, 0], ["Ti", "4i", 0, 0.3378, 0], ["Ni", "2c", 0.5, 0, 0.5], ["Pt", "4j", 0, 0.1631, 0.5]], "relaxed_in": "r²SCAN", "starting_structure": "a calculated one from the Alexandria database"}, "values": {"plasma_frequency_eV": 4.53, "rms_fermi_velocity_1e5_m_per_s": 4.15, "resistivity_times_mean_free_path_1e-16_ohm_m2": 10.6, "lowest_plasma_frequency_eV": 3.91, "highest_plasma_frequency_eV": 5.37, "resistivity_times_mean_free_path_along_best_axis_1e-16_ohm_m2": 8.06, "resistivity_times_mean_free_path_along_worst_axis_1e-16_ohm_m2": 12.9}, "ground_state": {"method": "r²SCAN", "program": "dft", "energy_above_hull_meV_per_atom": 47, "magnetic_order": "antiferromagnetic"}, "notes_on_the_results": {"notes": ["The plasma frequency is 5.37 eV along c, 4.18 along a and 3.91 along b, with a root mean square of 4.53. On their own k-mesh, these sums have 0.67 states per eV and atom at the Fermi level.", "The resistivity times λ is 8.06 × 10⁻¹⁶ Ω m² along c, 12.1 along a and 12.9 along b, with a harmonic mean of 10.6."]}, "run_times": {"this_property": ["r²SCAN single point with band energies, 42 runs (12 atoms, 540 k-points, spin-polarised): from 23 s to 1.7 min (both of those: bands at 458 k-points) on 16 vCPUs, summing to 34 min.", "BoltzTraP2, band interpolation and Boltzmann transport, 4 runs (12 atoms, 24 bands): from 6 s (83 irreducible k-points) to 17 s (1,326 irreducible k-points) on 4 vCPUs (Intel Xeon), summing to 44 s.", "BoltzTraP2, band interpolation and Boltzmann transport, 2 runs (12 atoms, 24 bands): 56 s (3,474 irreducible k-points) and 6.1 min (10,080 irreducible k-points) on 32 vCPUs (AMD EPYC).", "Together these used 13 vCPU-hours."]}}